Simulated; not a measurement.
{"material": "amorphous Zr₈₇Ti₁₃ oxide", "family": "amorphous high-κ oxides", "design": {"base": "Zr", "second": "Ti", "second_percent": 13, "third": null, "third_percent": 0, "fourth": null, "fourth_percent": 0, "nitrogen": 0}, "nominal_atomic_percent": {"O": 66.67, "Ti": 4.33, "Zr": 29.0}, "method": "One cell of this glass, which learned potentials quenched from the melt and DFT then relaxed. One cell's values scatter about the glass's. Springs kept the hot anions from pairing. So fast a quench leaves more disorder than a real glass has, and the composition may really crystallise or unmix. VASP then calculated the cells in r²SCAN+rVV10 at one k-point, without spin. A cell counts as relaxed if no force is over 0.15 eV/Å. A learned potential proposes how the ions follow a strain or a field, and directions in which it slides are pinned. That can leave one cell's modulus a fifth too high. The moduli are Voigt's averages, an upper bound. Neighbours are counted within 1.32 times the cation's usual distance to its three nearest anions, and their means are over the cations. The mean bond length averages each kind of bond's median. The formation energy is from the elements' crystals and molecules, whose runs had their own cutoff and k-meshes, with no correction. The electrons' responses are plain r²SCAN's. The spectrum is of independent electrons on a finer mesh, with the empty bands raised by HSE06's shift. Tauc's line is fitted where α is 30,000 to 200,000 per cm, and no gap is given where it ends well below the cells' lowest transitions. The index is at 633 nm, from ε∞ in a finite field, with that spectrum's dispersion.", "check_against_measurements": {"summary": "Against measurements on dense films and bulk glasses of oxides and oxynitrides, this method's mean error, and its root-mean-square error in a change, were: density 1% low and 5% (45 cases); Young's modulus 18% low and 21% (29 cases); index 1% high and 3% (34 cases); dielectric constant κ 3% low and 37% (76 cases); Tauc gap 13% low and 23% (31 cases, and 1 with no value). Over amorphous materials of all sorts, they were 1% high and 2% for 50 bond lengths, and 1% high and 13% for 53 coordination numbers. No formation energy or thermal conductivity was compared.", "properties": {"density": {"bar": "met", "least_change_taken_as_resolved": "12%"}, "Young's modulus": {"bar": "missed, with an error in a change of 21% (23% among films), against a bar of 11% and 64% for predicting no change", "least_change_taken_as_resolved": "26%"}, "refractive index": {"bar": "missed, with an error in a change of 4.1% among films, against a bar of 3.5% and 19% for predicting no change", "least_change_taken_as_resolved": "7%"}, "dielectric constant κ": {"bar": "missed, with an error in a change of 37% (45% among films), against a bar of 15% and 90% for predicting no change", "least_change_taken_as_resolved": "57%"}, "Tauc gap": {"bar": "missed, with an error in a change of 23%, against a bar of 9% and 39% for predicting no change", "least_change_taken_as_resolved": "26%"}, "mean bond length": {"bar": "missed, with an error in a change of 2.7% among films, against a bar of 2% and 22% for predicting no change", "least_change_taken_as_resolved": "4%"}, "mean coordination number": {"bar": "missed, with an error in a change of 13% (15% among films), against a bar of 10% and 69% for predicting no change", "least_change_taken_as_resolved": "17%"}}}, "known_limit": "In the comparison with measurements, five of nine films with much La or Zr had a calculated κ of 1.6 to 1.8 times the measured one, though two of LaLuO₃ had a third too little. So a rise in κ that comes from adding either may not be real.", "atoms_in_the_cell": {"O": 66, "Ti": 4, "Zr": 29}, "density_g_per_cm3": 5.26, "youngs_modulus_gpa": 125.039, "mean_coordination": 6.364, "mean_bond_length_angstrom": 2.116, "formation_energy_ev_per_atom": -3.598, "bulk_modulus_gpa": 115.117, "shear_modulus_gpa": 47.4, "failures": [], "structure_from_the_learned_potential": {"cubic_cell_side_angstrom": 10.718, "positions_angstrom": {"O": [[7.077, 6.918, 7.388], [2.877, 8.31, 10.258], [8.881, 10.631, 7.207], [7.041, 8.057, 0.303], [3.497, 0.249, 8.465], [6.142, 2.384, 8.206], [9.877, 9.266, 5.408], [6.457, 3.026, 0.268], [9.182, 3.917, 2.269], [5.067, 4.616, 7.28], [9.483, 5.814, 10.115], [3.786, 3.762, 9.515], [10.008, 1.288, 1.653], [1.197, 4.668, 10.36], [3.826, 1.431, 0.616], [2.266, 1.791, 3.533], [8.206, 8.679, 3.411], [8.963, 8.35, 8.855], [5.755, 8.558, 3.267], [1.906, 4.83, 5.851], [9.137, 6.863, 6.021], [9.604, 3.325, 10.605], [1.643, 8.673, 7.131], [0.032, 8.674, 2.77], [5.622, 6.13, 1.56], [5.427, 6.084, 9.551], [0.415, 7.763, 10.54], [1.631, 1.696, 10.187], [4.331, 5.867, 4.245], [5.596, 0.843, 5.873], [7.021, 0.608, 1.532], [3.096, 6.329, 8.099], [4.466, 8.117, 6.002], [3.628, 7.6, 1.809], [1.342, 3.32, 8.109], [9.197, 9.631, 0.55], [8.387, 1.026, 10.165], [4.929, 0.564, 3.404], [0.195, 0.259, 3.823], [4.952, 8.475, 8.591], [0.472, 6.059, 7.935], [10.13, 1.833, 8.516], [7.853, 4.369, 8.496], [7.355, 5.655, 3.479], [6.893, 3.021, 2.913], [6.647, 10.531, 8.617], [4.839, 3.158, 4.6], [1.021, 10.294, 9.099], [10.077, 5.28, 4.293], [1.099, 3.404, 1.868], [3.304, 2.37, 6.741], [2.403, 8.868, 3.653], [8.252, 0.494, 3.972], [3.255, 10.391, 5.771], [4.216, 3.625, 1.844], [0.841, 7.269, 5.072], [10.191, 2.604, 4.453], [9.122, 6.783, 1.731], [6.753, 9.315, 6.018], [7.157, 4.559, 5.659], [9.739, 4.426, 6.764], [8.036, 2.191, 6.141], [0.983, 6.354, 2.196], [5.008, 9.75, 0.242], [0.839, 0.631, 6.261], [1.429, 10.194, 0.972]], "Ti": [[9.306, 7.599, 10.468], [8.094, 5.402, 6.986], [0.566, 2.052, 3.06], [0.375, 5.679, 6.038]], "Zr": [[4.039, 7.767, 3.924], [1.308, 9.39, 5.311], [8.592, 3.926, 4.214], [10.528, 0.575, 10.334], [3.627, 1.452, 4.902], [4.838, 7.626, 0.076], [1.683, 8.165, 1.576], [5.311, 1.803, 1.87], [10.555, 5.072, 1.192], [6.535, 10.21, 4.248], [5.027, 6.819, 7.491], [5.999, 2.919, 6.256], [2.997, 10.501, 10.411], [7.997, 1.407, 8.185], [7.19, 7.217, 2.255], [2.949, 4.324, 7.492], [4.834, 9.978, 7.173], [2.606, 3.265, 0.417], [1.574, 7.609, 8.712], [7.037, 10.085, 10.549], [5.815, 4.094, 9.39], [9.468, 10.16, 2.562], [9.879, 7.278, 3.919], [8.252, 2.508, 1.12], [9.64, 0.808, 5.516], [5.428, 4.698, 3.116], [8.447, 8.594, 6.913], [1.695, 1.301, 7.92], [10.325, 4.153, 8.889]]}}, "structure_relaxed_by_dft": {"cubic_cell_side_angstrom": 10.711, "positions_angstrom": {"O": [[7.051, 6.943, 7.404], [2.869, 8.303, 10.266], [8.888, 10.657, 7.225], [7.049, 8.035, 0.303], [3.528, 0.263, 8.488], [6.116, 2.376, 8.212], [9.847, 9.275, 5.406], [6.456, 2.995, 0.273], [9.223, 3.86, 2.328], [5.049, 4.63, 7.286], [9.475, 5.824, 10.072], [3.772, 3.751, 9.513], [10.021, 1.278, 1.637], [1.156, 4.599, 10.292], [3.776, 1.412, 0.661], [2.27, 1.823, 3.52], [8.191, 8.704, 3.387], [8.912, 8.382, 8.879], [5.766, 8.554, 3.267], [1.928, 4.834, 5.841], [9.086, 6.89, 6.038], [9.519, 3.369, 10.605], [1.67, 8.652, 7.105], [0.046, 8.609, 2.824], [5.638, 6.109, 1.56], [5.416, 6.077, 9.551], [0.394, 7.769, 10.527], [1.63, 1.664, 10.132], [4.39, 5.865, 4.271], [5.599, 0.859, 5.854], [7.002, 0.58, 1.548], [3.09, 6.344, 8.117], [4.477, 8.149, 5.993], [3.654, 7.616, 1.82], [1.328, 3.275, 8.033], [9.201, 9.612, 0.564], [8.383, 0.997, 10.174], [4.922, 0.563, 3.398], [0.225, 0.268, 3.815], [4.941, 8.483, 8.585], [0.479, 6.056, 7.905], [10.087, 1.872, 8.527], [7.823, 4.348, 8.48], [7.395, 5.659, 3.487], [6.905, 3.013, 2.922], [6.653, 10.52, 8.593], [4.85, 3.154, 4.568], [1.026, 10.24, 9.061], [10.074, 5.303, 4.296], [1.092, 3.391, 1.838], [3.368, 2.397, 6.732], [2.42, 8.867, 3.663], [8.286, 0.509, 3.942], [3.23, 10.43, 5.811], [4.223, 3.631, 1.824], [0.814, 7.266, 5.062], [10.225, 2.608, 4.492], [9.131, 6.766, 1.733], [6.76, 9.338, 5.978], [7.126, 4.58, 5.67], [9.7, 4.453, 6.734], [8.021, 2.215, 6.116], [1.098, 6.271, 2.045], [5.017, 9.749, 0.23], [0.816, 0.624, 6.27], [1.373, 10.182, 0.959]], "Ti": [[9.28, 7.582, 10.475], [8.061, 5.426, 6.999], [0.565, 2.062, 3.061], [0.395, 5.677, 6.012]], "Zr": [[4.059, 7.759, 3.93], [1.297, 9.383, 5.303], [8.603, 3.91, 4.271], [10.532, 0.515, 10.322], [3.634, 1.461, 4.882], [4.837, 7.624, 0.074], [1.685, 8.124, 1.591], [5.307, 1.793, 1.853], [10.517, 5.044, 1.169], [6.554, 10.229, 4.199], [5.003, 6.826, 7.482], [5.965, 2.93, 6.262], [2.99, 10.481, 10.407], [7.995, 1.439, 8.2], [7.185, 7.208, 2.258], [2.933, 4.332, 7.521], [4.849, 9.99, 7.165], [2.598, 3.236, 0.42], [1.544, 7.631, 8.718], [7.049, 10.062, 10.528], [5.805, 4.079, 9.402], [9.516, 10.136, 2.559], [9.776, 7.298, 3.997], [8.256, 2.487, 1.155], [9.627, 0.819, 5.518], [5.445, 4.68, 3.123], [8.408, 8.635, 6.938], [1.742, 1.273, 7.897], [10.311, 4.117, 8.861]]}}, "run_times": ["melt and quench on the learned potential PET-MAD-S 1.6 (with VASP's single points, to correct its pressure), 6 runs (99 to 102 atoms): 3,525 to 6,888 s each on 4 vCPUs (AMD EPYC, Intel Xeon).", "r²SCAN+rVV10 relaxation in VASP, 6 runs (99 to 102 atoms): 272 to 777 s each on 16 vCPUs (AMD EPYC, Intel Xeon).", "r²SCAN response to a field in VASP, 4 runs (99 to 102 atoms): 1,227 to 2,965 s each on 16 vCPUs (AMD EPYC, Intel Xeon).", "r²SCAN+rVV10 force constants in VASP, 4 runs (99 to 102 atoms): 513 to 1,031 s each on 16 vCPUs (AMD EPYC, Intel Xeon).", "r²SCAN+rVV10 elastic constants in VASP, 6 runs (99 to 102 atoms): 944 to 2,569 s each on 16 vCPUs (AMD EPYC, Intel Xeon).", "HSE06 levels in VASP, 4 runs (99 to 102 atoms): 169 to 305 s each on 16 vCPUs (AMD EPYC, Intel Xeon).", "r²SCAN optical spectrum in VASP, 4 runs (99 to 102 atoms): 554 to 876 s each on 16 vCPUs (AMD EPYC, Intel Xeon)."]}